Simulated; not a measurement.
{"step": "Ru(C6H6)(chd)* + O* → Ru(cyclo[CCHCHCHCHCH])(chd)* + OH*", "covered_by": "O*, 12 in the cell, or 7.5 a nm²", "abbreviations": {"chd": "1,3-cyclohexadiene, C6H8", "C6H6": "benzene, C6H6"}, "face": "Ru(0001)", "about": "Part of a network of reactions for the thermal atomic layer deposition of Ru on itself. The slab was cut from the crystal at rev-vdW-DF2's lattice (a = 2.711, c = 4.276 Å), and is 6.4 Å thick, with its lowest 50% of atoms held. In rev-vdW-DF2's tests of this slab with Cl, CO and an adatom, a finer k-mesh than the energies' moved an energy of adsorption by up to 0.01 eV (0.5%), a wider cell (where the site was the same) by 0.01 eV (0.6%), and more held layers by 0.07 eV (3.3%), where the percentages are of those energies' mean size.", "method": "Plane-wave PAW DFT in our DFT code. rev-vdW-DF2 made the structures and vibrations, from starts that learned potentials proposed, and r²SCAN+rVV10, optB88-vdW and RPBE are single points on those structures. optB88-vdW is close kin to rev-vdW-DF2, so their agreement shows little. RPBE has no dispersion, so it binds large fragments too weakly, to the slab and to each other. A star marks what is adsorbed. Energies are electronic, with no zero-point energy unless they say so. PET-MAD ran with D3 dispersion. The slab is Ru100, with its lowest 50 atoms held, in a cell of 1.59 nm² by 27.5 Å, with a dipole correction. Its k-mesh is 2×2 shifted for structures and 3×3 shifted for energies, which are extrapolated from a Gaussian smearing of 0.2 eV. Each energy had a search for lower electronic states. rev-vdW-DF2's also tested for a magnet, and the other methods have spin only where it found one. In a bond or a structure the slab's atoms are marked (s) and the layer's (l), and z is from the slab's highest atom under the layer alone. Atoms count as bonded within 1.22 times the sum of their covalent radii plus 0.1 Å, and hollows of different stacking aren't told apart. Wavenumbers are with the slab held still, so by the reduced mass the stretch of a bond to one of its atoms is too low, by up to about half where that atom is much the lighter. The layer is held still too, so the stretch of a heavy atom's bond to one of its light atoms can be several times too low. The layer's copies are spectators, and whatever the equation names is added to them. Every structure has that same count, which stay whole on the slab but are arranged anew, and its energy is taken against the layer alone, as its own search arranged it, which needn't be the lowest way. What is added can squeeze the spectators into the rest of a small cell, which can cost more than on a wide face at this coverage. Only a metal atom that is added, bare or in a complex, may bond to spectators, and not if one of its ligands is their like. Any other bond to one counts as another species, and so as another step. Whether such a layer would form, or last at a process's temperature, isn't tested here. Each reactant and product is at its lowest found, in a cell of its own with the whole layer. But Ru(C6H6)(chd)* was sought by landing the free molecule, so a lower form may lie behind a barrier. A path may pass through such a form, and the values still count from the given one.", "the_layer_alone_in_rev-vdW-DF2": {"copies_by_their_bonds": {"O to 3 Ru": 12}}, "search": "The learned potential PET-MAD began 18 scans and 40 guesses with the bonds half made, tried tops in 112 further arrangements of the spectators, and refined the lowest. DFT tried 3 of its lowest paths, and a lower one may exist. Moves between sites, of the spectators too, are taken to be faster than the step.", "known_errors": ["Against 15 barriers of small molecules on Ru, Rh, Ir and NiAl, derived from measurements (three are those of functionals that match molecular beams, one of them RPBE), the mean absolute error was 0.41 eV (46% of the mean size) in rev-vdW-DF2, 0.50 (55%) in r²SCAN+rVV10, 0.35 (39%) in optB88-vdW and 0.16 (18%) in RPBE. On average rev-vdW-DF2 put the 7 from the gas 0.56 eV (77%) too low, the 5 splittings on the surface 0.29 eV (31%) too low and the 3 recombinations 0.28 eV (22%) too high. In rev-vdW-DF2, 29 differences between them of over 0.2 eV (0.87 on average) were 58% off, and 86% had the right sign. So rev-vdW-DF2 missed our pass mark (0.2 eV and 25%, with differences under 50% off and 85% right in sign). RPBE met it. Trends between faces are barely tested. No measured case had a halogen, a precursor or a large ligand, or was on Mo or a silicide.", "In all 26 whole reactions that were checked against tabulated enthalpies (of metal halides, carbonyls and RuO₄), all four methods put the way from the gaseous precursor to the film too far uphill, by a mean 1.6 to 1.9 eV a molecule (47% to 57% of the mean size). Their spread doesn't show this error, and how it's shared among the steps is unknown.", "That check is of clean faces. Among spectators only two values were checked, water's binding among O on Ru and CO's barrier to burning among O on Rh (with 0.44 of a layer, against the measured 0.5), and the mean absolute error was 0.18 eV (20% of the mean size) in rev-vdW-DF2, 0.33 (37%) in r²SCAN+rVV10, 0.18 (21%) in optB88-vdW and 0.27 (30%) in RPBE. These are too few for a pass.", "A lower arrangement may exist. A fragment that is no step's reactant has seldom had such a start.", "Of 161 random states and tops on covered faces, a search twice as long from another seed found one lower by over 0.1 eV for 29 (18%), by 1.12 eV at most, and only a higher one for 25. It found one for 1 of the 2 that had none.", "In 14 random cases with no spin in the narrower cells, VASP's r²SCAN+rVV10 gave the saddles' heights over their two ends within 0.008 eV of this program's on average (1.0% of their mean size), and 0.04 eV at worst."], "outcome": "The top is a saddle that was converged on DFT's forces, with a negative curvature along its mode. DFT relaxations from its two sides gave the structures before and after it. Those could stop at 0.05 eV/Å, so either may be a shelf and no true minimum.", "top_above_the_reactants_eV": {"covered": {"rev-vdW-DF2": 1.57, "r²SCAN+rVV10": 1.73, "optB88-vdW": 1.41, "RPBE": 1.02, "range": "0.71 eV, 50% of their mean size (0.32 eV without RPBE)"}, "clean": {"rev-vdW-DF2": 1.47, "r²SCAN+rVV10": 1.58, "optB88-vdW": 1.52, "RPBE": 1.51}}, "rise_of_the_top_from_the_clean_face_eV": {"rev-vdW-DF2": 1.16, "r²SCAN+rVV10": 1.38, "optB88-vdW": 0.9, "RPBE": 0.61, "range": "0.77 eV, 76% of their mean size (0.48 eV without RPBE)", "signs": "agree"}, "rates": {"about": "By transition-state theory, at kT/h over the highest in free energy of the top and the two sides, with no tunnelling, diffusion or count of equivalent paths. Where two fragments meet, a constant is per site, and is to be multiplied by both coverages. The adsorbate's atoms vibrate harmonically on a rigid slab, with imaginary modes and those under 50 cm⁻¹ raised to that, which understates the entropy of what is loosely bound. They leave out the layer's own vibrations and the entropy of its arrangements. The products apart have no energy here, so no rise to them is counted.", "°C": [200, 300, 400], "forward": {"rev-vdW-DF2_zero_point_change_to_the_top_eV": -0.12, "rev-vdW-DF2_prefactor_over_the_top_at_300_°C_per_s": "7.9e+12", "log10_rate_constant_per_s": {"rev-vdW-DF2": [-2.5, 0.2, 2.1], "r²SCAN+rVV10": [-4.3, -1.3, 0.9], "optB88-vdW": [-0.8, 1.6, 3.3], "RPBE": [3.3, 5.0, 6.2], "range": [7.6, 6.3, 5.3], "range_without_RPBE": [3.5, 2.9, 2.4]}}}, "in_rev-vdW-DF2": {"apart": {"Ru(C6H6)(chd)*": "C to 1 Ru (×3)", "O*": "O to 3 Ru"}, "along_the_path": {"before": {"eV_against_the_top_on_the_structures_mesh": -1.01, "parting_C26–H27_Å": 1.09, "forming_H27–O28_Å": 2.24, "bonded": "O to 3 Ru"}, "top": {"eV_against_the_top_on_the_structures_mesh": 0.0, "parting_C26–H27_Å": 1.4, "forming_H27–O28_Å": 1.29, "bonded": "C to 1 Ru; O to 2 Ru"}, "after": {"eV_against_the_top_on_the_structures_mesh": -0.62, "parting_C26–H27_Å": 2.47, "forming_H27–O28_Å": 1.0, "bonded": "C to 1 Ru; O to 2 Ru"}}, "at_the_top": {"bonds_to_the_slab_Å": {"C26–Ru(s)": [2.24], "O28–Ru(s)": [2.03, 2.03]}, "own_bonds_Å": {"Ru1–C2": 2.16, "Ru1–C4": 2.14, "C2–C4": 1.43, "Ru1–C6": 2.15, "C4–C6": 1.44, "C6–C8": 1.52, "C8–C11": 1.54, "Ru1–C14": 2.19, "C2–C14": 1.43, "C11–C14": 1.52, "Ru1–C16": 2.16, "Ru1–C18": 2.25, "C16–C18": 1.42, "Ru1–C20": 2.25, "C18–C20": 1.41, "Ru1–C22": 2.26, "C20–C22": 1.42, "Ru1–C24": 2.23, "C22–C24": 1.41, "Ru1–C26": 2.29, "C16–C26": 1.45, "C24–C26": 1.45, "C26–H27": 1.4}, "bader_charge_e": -0.37, "bader_charges_e": {"Ru1": 0.68, "C2": -0.09, "C4": -0.1, "C6": -0.1, "C8": 0.06, "C11": 0.06, "C14": -0.12, "C16": -0.09, "C18": -0.06, "C20": -0.07, "C22": -0.07, "C24": -0.1, "C26": -0.34, "O28": -0.88}, "work_function_eV": {"the_layer_alone": 6.06, "with_it": 4.8}, "wavenumbers_cm-1": "1445i 25 30 52 61 68 82 106 123 151 170 193 285 334 341 351 357 375 390 410 436 474 515 543 549 594 603 614 632 780 786 814 827 835 846 869 891 901 904 920 928 935 974 981 992 998 1002 1024 1046 1057 1097 1125 1127 1146 1160 1184 1220 1237 1291 1298 1312 1321 1382 1383 1398 1407 1419 1438 1450 1458 1475 2892 2906 2957 2977 3033 3050 3070 3074 3086 3089 3092 3101 3108", "to_the_nearest_spectators_Å": ["H25–O(l) 2.21", "H17–O(l) 2.22", "C16–O(l) 3.30"], "structure_Å": "Ru1 0.00 0.00 4.41; C2 0.50 -2.08 4.71; H3 1.04 -2.62 3.92; C4 1.20 -1.26 5.64; H5 2.29 -1.19 5.63; C6 0.36 -0.45 6.48; H7 0.87 0.31 7.08; C8 -0.91 -1.02 7.07; H9 -0.65 -1.63 7.97; H10 -1.54 -0.20 7.44; C11 -1.67 -1.88 6.04; H12 -1.83 -2.90 6.42; H13 -2.67 -1.46 5.85; C14 -0.92 -1.96 4.72; H15 -1.46 -2.41 3.89; C16 1.17 0.91 2.83; H17 2.13 0.53 2.48; C18 1.18 1.85 3.91; H19 2.13 2.17 4.33; C20 -0.04 2.25 4.49; H21 -0.04 2.88 5.37; C22 -1.28 1.81 3.94; H23 -2.23 2.10 4.39; C24 -1.28 0.92 2.84; H25 -2.23 0.53 2.49; C26 -0.06 0.50 2.17; H27 -0.05 -0.87 1.91; O28 -0.07 -2.11 1.54; Ru(s) -0.08 0.47 -0.07; Ru(s) -1.33 -1.97 -0.04; Ru(s) 1.22 -2.01 -0.03; O(l) -2.77 -1.12 1.12; O(l) 2.63 -1.15 1.12; O(l) 2.54 3.42 1.19"}}, "notes": ["Some of the clean face's values are from a cell of another width."], "run_times": ["a search for a fragment's layers with the learned potential PET-MAD (137 atoms): 3,325 s on 16 vCPUs (AMD EPYC).", "anneals by molecular dynamics, and relaxations with a learned potential, and not DFT (112 atoms): 113 s on one shared H100.", "relaxations with a learned potential, and not DFT (112 atoms): 1 s on one shared H100.", "rev-vdW-DF2 relaxation of a slab in our DFT code, 4 runs (112 atoms): 83 to 99 s each on 16 vCPUs (AMD EPYC).", "rev-vdW-DF2 single point on a slab in our DFT code, with a search for lower electronic states, 4 runs (112 to 140 atoms): 66 to 2,007 s each on 16 vCPUs (AMD EPYC, Intel Xeon).", "a search for a fragment's poses with the learned potential PET-MAD (127 atoms): 364 s on 16 vCPUs (AMD EPYC).", "a search for a step's saddles with the learned potential PET-MAD, 2 runs (128 to 140 atoms): 2,065 to 2,592 s each on 16 vCPUs (AMD EPYC, Intel Xeon).", "a search for a fragment's poses among spectators with the learned potential PET-MAD (139 atoms): 336 s on 16 vCPUs (AMD EPYC).", "rev-vdW-DF2 search for a saddle and its ends in our DFT code, with the learned potential PET-MAD choosing the steps (140 atoms): 37,779 s on 16 vCPUs (Intel Xeon).", "r²SCAN+rVV10 single point on a slab in our DFT code, with a search for lower electronic states, 2 runs (112 to 140 atoms): 411 to 715 s each on 16 vCPUs (AMD EPYC, Intel Xeon).", "optB88-vdW single point on a slab in our DFT code, with a search for lower electronic states, 2 runs (112 to 140 atoms): 93 to 140 s each on 16 vCPUs (AMD EPYC).", "RPBE single point on a slab in our DFT code, with a search for lower electronic states, 2 runs (112 to 140 atoms): 111 to 284 s each on 16 vCPUs (AMD EPYC, Intel Xeon).", "rev-vdW-DF2 force constants of an adsorbate by finite differences in our DFT code, 5 runs (140 atoms): 1,426 to 2,584 s each on 16 vCPUs (AMD EPYC, Intel Xeon)."]}